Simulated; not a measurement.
{"material": "amorphous Dy₀.₈Hf₀.₂O₁.₆ on monolayer WSe₂", "family": "amorphous insulators on monolayer channels", "design": {"channel": "WSe2", "host": "Dy", "guest": "Hf", "share": 0.2, "nitrogen": 0}, "what": "one periodic stack of amorphous Dy₀.₈Hf₀.₂O₁.₆ and monolayer WSe₂, with two interfaces", "formula": "Dy36Hf9W12H8O76Se24", "method": "A stack is periodic, with one perfect trigonal prismatic sheet of 12 formula units between the two faces of a film of the insulator. The film was melted and quenched alone by the learned potential PET-MAD, with every mass set to 25 u, and four hydrogens on each face, which extra anions balance (two H₂O in an oxide). Restraints kept it within 21 Å, the anions apart, and each hydrogen on an anion near its face. That potential, with D3's dispersion, laid the sheet on the film and set the stack's height. Then r²SCAN+rVV10 relaxed its atoms for up to about eight steps at Γ, and r²SCAN at one other k-point lined up the sheet and the film's middle by the potentials at their atoms. The insulator's edges are medians over 3 cells of the glass alone, which PET-MAD quenched and r²SCAN relaxed. They are from PBE0 with 1/ε∞ of exact exchange, in one snapshot of PET-MAD's zero-point and 300 K vibrations. The sheet is cut from the 2H crystal, as r²SCAN+rVV10 relaxes that. Its edges are the free sheet's in HSE06, each moved as spin–orbit coupling moves r²SCAN's. The code is our DFT code, but for the crystal, the spin–orbit shifts and the glass's ε∞, which are VASP's. VASP is version 6.6.1, in our patched build r9 for the channel, and its unpatched build for the permittivity. Stacks and cells of the glass are tested by their structures, with limits of our own, and those that fail are left out of the means. A stack fails if its film flew apart in the melt, if its film is polarised, if it holds a molecule of N₂, or if it partly crystallised. A cell of the glass fails for either of the last two reasons, and also counts as partly crystallised if neighbouring cations' bond-order vectors q₆ overlap by over 0.5 on average. One with a bond between two anions is also run in r²SCAN on 2×2×2 k-points, and fails unless it has a gap of at least 0.5 eV there. Any that fail several tests are counted under only one. The method's own check against measurements was made without these tests. A film counts as polarised if its ions' formal charges, such as −2 for O, add up to a dipole of over 15 e Å, or if its potential varies by over 1 eV with depth. That potential is r²SCAN's at the atoms, less the bulk glass's, averaged over each of six layers 3 Å deep, and without the part that the two surfaces share in the median of this design's films.", "check_against_measurements": {"summary": "This method failed its check, against 20 barriers for holes by photoemission on MoS₂ and WS₂ of one or more layers. A change of insulator was 1.31 eV off (root mean square), where 0.5 was allowed and predicting no change gives 1.28. The values were 1.0 eV off, and the worst, one each of TiO₂ and ZnO, 2.5 eV. Three changes of channel on silica were 0.95 eV off, against 0.57. Six conduction edges by internal photoemission were from 0.4 eV too low to 1.4 eV too high. These figures are from before hydrogen was tethered to the anions in the melt. The channel's gap, which the barrier for electrons subtracts, is unchecked, as are the density, the permittivity and the bonds.", "properties": {}}, "known_limit": "Where our DFT code holds a lanthanide's 4f shell in the core, it uses pslibrary's PAW files with an added f projector. That projector was set by agreement with VASP, so a repeat in VASP isn't wholly independent.", "caveats": ["A stack has a gap if r²SCAN gives it over 0.3 eV at its one k-point. The others are averaged in, and the mean is unsound if they are the majority.", "The learned potential treated Dy as Y. DFT has Dy with its 4f shell in the core, so the edges leave out any 4f levels.", "By our own rule, a cell is partly crystallised if its cations' strongest Bragg peak is over half a perfect crystal's. Glassy ones have 0.15 to 0.4 of it, and some lie between.", "The hybrid's gaps of these glasses can miss those of real films by about 2 eV either way. Silica's is 9.9 eV against a measured 8.9 (Afanas'ev and Stesmans, 2000).", "The quick quench leaves defects in some films, such as molecules of water, or silicon with under four anions."], "caution": "Some of these results are doubtful; see the notes after them.", "this_stack": {"electron_barrier_ev": 3.446, "hole_barrier_ev": 0.615, "r2scan_gap_at_one_k_point_ev": 1.439}, "mean_of_all_stacks": {"electron_barrier_ev": 2.931, "hole_barrier_ev": 1.126, "percent_with_a_gap": 100.0}, "stacks_in_the_mean": "11 of 16", "partly_crystallised": false, "strongest_bragg_peak_of_the_cations": 0.291, "closest_pair_across_without_hydrogen": {"atoms": "Se–O", "angstrom": 3.02}, "hydrogens_on_no_anion": 0, "oxygens_with_two_or_more_hydrogens": 0, "quench_ps": 14.7, "structure_from_learned_potential": {"lattice_angstrom": [[11.424, 0.0, 0.0], [-5.712, 9.894, 0.0], [0.0, 0.0, 24.416]], "sites_fractional": [["W", 0.1792, 0.6951, 0.0639], ["Se", 0.8504, 0.3665, 0.9934], ["Se", 0.8492, 0.3645, 0.1304], ["W", 0.3466, 0.0308, 0.0622], ["Se", 0.0146, 0.6974, 0.9961], ["Se", 0.0142, 0.6969, 0.132], ["W", 0.1826, 0.1986, 0.063], ["Se", 0.8491, 0.8644, 0.9956], ["Se", 0.8482, 0.8652, 0.1316], ["W", 0.349, 0.5304, 0.0629], ["Se", 0.0152, 0.1972, 0.9949], ["Se", 0.0152, 0.198, 0.1311], ["W", 0.5163, 0.8635, 0.0633], ["Se", 0.1817, 0.531, 0.9949], ["Se", 0.1807, 0.5281, 0.1307], ["W", 0.5148, 0.3695, 0.0617], ["Se", 0.1807, 0.031, 0.9947], ["Se", 0.1837, 0.0328, 0.1316], ["W", 0.681, 0.6982, 0.0634], ["Se", 0.3469, 0.3646, 0.9937], ["Se", 0.3486, 0.3645, 0.1312], ["W", 0.848, 0.0316, 0.0633], ["Se", 0.5153, 0.6973, 0.9947], ["Se", 0.5144, 0.6974, 0.1316], ["W", 0.686, 0.1991, 0.0615], ["Se", 0.3462, 0.8596, 0.9968], ["Se", 0.3488, 0.8652, 0.1302], ["W", 0.8482, 0.531, 0.063], ["Se", 0.5172, 0.2014, 0.995], ["Se", 0.5178, 0.2022, 0.1259], ["W", 0.0158, 0.865, 0.0638], ["Se", 0.6832, 0.5341, 0.9938], ["Se", 0.6812, 0.5313, 0.1311], ["W", 0.0146, 0.3636, 0.0623], ["Se", 0.6815, 0.0296, 0.9942], ["Se", 0.6812, 0.0321, 0.1311], ["O", 0.374, 0.987, 0.5729], ["O", 0.323, 0.838, 0.6706], ["O", 0.0098, 0.9124, 0.6635], ["O", 0.6798, 0.4617, 0.3471], ["O", 0.2222, 0.3037, 0.3739], ["O", 0.96, 0.488, 0.5187], ["O", 0.9109, 0.5561, 0.7448], ["Dy", 0.9835, 0.9249, 0.8425], ["Dy", 0.5104, 0.5715, 0.6942], ["O", 0.4308, 0.0273, 0.8901], ["Hf", 0.9216, 0.8799, 0.4969], ["O", 0.5375, 0.5747, 0.2861], ["O", 0.5415, 0.3334, 0.5403], ["O", 0.3479, 0.5848, 0.3705], ["Dy", 0.636, 0.5492, 0.5726], ["O", 0.756, 0.2149, 0.8258], ["Dy", 0.6389, 0.5413, 0.828], ["Dy", 0.7278, 0.4241, 0.6835], ["O", 0.3751, 0.1555, 0.4592], ["O", 0.4681, 0.3368, 0.847], ["O", 0.6308, 0.1037, 0.4745], ["Dy", 0.7408, 0.3249, 0.519], ["O", 0.9636, 0.1534, 0.65], ["O", 0.2251, 0.6742, 0.25], ["Dy", 0.6957, 0.9866, 0.532], ["O", 0.0523, 0.4665, 0.3381], ["O", 0.5276, 0.42, 0.6476], ["O", 0.2007, 0.3461, 0.4944], ["O", 0.2645, 0.2206, 0.5707], ["Dy", 0.4051, 0.9888, 0.484], ["Dy", 0.4234, 0.2054, 0.6164], ["Dy", 0.8439, 0.1089, 0.7879], ["O", 0.7064, 0.0283, 0.7187], ["Dy", 0.7754, 0.1743, 0.6451], ["Dy", 0.7125, 0.5495, 0.2711], ["Dy", 0.8494, 0.4198, 0.3628], ["O", 0.2543, 0.4597, 0.86], ["O", 0.6908, 0.2032, 0.3673], ["O", 0.1302, 0.6075, 0.8191], ["Dy", 0.0978, 0.683, 0.4764], ["O", 0.2398, 0.5569, 0.725], ["Dy", 0.4976, 0.0019, 0.7181], ["Dy", 0.4699, 0.6946, 0.447], ["O", 0.7137, 0.7115, 0.6625], ["O", 0.8948, 0.0459, 0.8697], ["O", 0.7876, 0.4711, 0.5963], ["Dy", 0.1581, 0.8742, 0.6101], ["Hf", 0.4126, 0.8153, 0.6026], ["O", 0.7269, 0.3959, 0.4416], ["Hf", 0.1383, 0.0448, 0.7238], ["O", 0.202, 0.6863, 0.5718], ["O", 0.4811, 0.4116, 0.4254], ["Hf", 0.9874, 0.7879, 0.3419], ["O", 0.816, 0.7557, 0.3052], ["O", 0.8226, 0.1988, 0.5585], ["O", 0.7793, 0.9524, 0.4577], ["Dy", 0.0434, 0.099, 0.3966], ["Hf", 0.3061, 0.6168, 0.7992], ["O", 0.8196, 0.7387, 0.8182], ["O", 0.4623, 0.5242, 0.5211], ["O", 0.1782, 0.8357, 0.3046], ["O", 0.7994, 0.3275, 0.2685], ["O", 0.9255, 0.8442, 0.4142], ["O", 0.1886, 0.0825, 0.8109], ["Dy", 0.5276, 0.2514, 0.392], ["O", 0.2396, 0.5953, 0.4676], ["Dy", 0.6428, 0.1131, 0.2871], ["O", 0.6641, 0.5332, 0.7419], ["Dy", 0.7323, 0.5915, 0.4262], ["O", 0.9306, 0.6103, 0.2871], ["Dy", 0.1456, 0.4226, 0.409], ["O", 0.2192, 0.2535, 0.725], ["Dy", 0.0977, 0.3458, 0.6919], ["O", 0.4569, 0.0981, 0.7831], ["O", 0.1101, 0.4107, 0.6008], ["Hf", 0.3672, 0.3132, 0.497], ["O", 0.4573, 0.0837, 0.2386], ["Dy", 0.5804, 0.2244, 0.8514], ["O", 0.6119, 0.9522, 0.6181], ["O", 0.7615, 0.0201, 0.3297], ["Hf", 0.9999, 0.5174, 0.5993], ["O", 0.7479, 0.442, 0.8536], ["O", 0.2665, 0.836, 0.4286], ["Hf", 0.4262, 0.457, 0.3524], ["Dy", 0.8292, 0.9323, 0.6556], ["O", 0.4238, 0.6498, 0.6226], ["Dy", 0.0141, 0.4924, 0.257], ["O", 0.6014, 0.2037, 0.6681], ["Hf", 0.7362, 0.0705, 0.4066], ["O", 0.0631, 0.0748, 0.4829], ["O", 0.4459, 0.5521, 0.7852], ["O", 0.2787, 0.0547, 0.6726], ["O", 0.9997, 0.3088, 0.7713], ["Dy", 0.1401, 0.6895, 0.7241], ["Dy", 0.2985, 0.0752, 0.2965], ["Dy", 0.8735, 0.7293, 0.7322], ["O", 0.9357, 0.9741, 0.7551], ["O", 0.8685, 0.9585, 0.5649], ["Dy", 0.3479, 0.8161, 0.3504], ["O", 0.9348, 0.2197, 0.4122], ["O", 0.4754, 0.8235, 0.5209], ["O", 0.0946, 0.9954, 0.3332], ["O", 0.1088, 0.8538, 0.7582], ["Dy", 0.2911, 0.309, 0.8113], ["O", 0.4333, 0.0422, 0.3455], ["O", 0.4188, 0.2835, 0.3206], ["O", 0.5134, 0.8636, 0.2784], ["O", 0.9562, 0.637, 0.4013], ["Dy", 0.2788, 0.5328, 0.5477], ["Dy", 0.2818, 0.9323, 0.8234], ["Dy", 0.0553, 0.1929, 0.5562], ["O", 0.0577, 0.8289, 0.527], ["O", 0.0294, 0.6745, 0.6485], ["O", 0.3725, 0.8136, 0.7832], ["Dy", 0.9164, 0.4363, 0.8129], ["O", 0.6, 0.6575, 0.3929], ["O", 0.1075, 0.8494, 0.8845], ["O", 0.7628, 0.6837, 0.5076], ["Dy", 0.6443, 0.7922, 0.3245], ["O", 0.5415, 0.8741, 0.3943], ["O", 0.9128, 0.3855, 0.666], ["H", 0.1752, 0.7695, 0.2771], ["H", 0.2633, 0.7222, 0.2164], ["H", 0.4731, 0.1313, 0.2045], ["H", 0.4581, 0.8136, 0.2478], ["H", 0.1855, 0.4452, 0.8861], ["H", 0.0655, 0.7527, 0.8875], ["H", 0.403, 0.9985, 0.927], ["H", 0.8732, 0.074, 0.9034]]}, "structure_after_r2scan": {"lattice_angstrom": [[11.424, 0.0, 0.0], [-5.712, 9.894, 0.0], [0.0, 0.0, 24.416]], "sites_fractional": [["W", 0.2454, 0.7198, 0.0639], ["Se", 0.9136, 0.3893, 0.9937], ["Se", 0.9135, 0.3876, 0.1308], ["W", 0.4117, 0.0534, 0.0625], ["Se", 0.0792, 0.72, 0.9953], ["Se", 0.0774, 0.721, 0.1317], ["W", 0.2462, 0.2224, 0.0627], ["Se", 0.912, 0.8874, 0.9942], ["Se", 0.9118, 0.8883, 0.1318], ["W", 0.4126, 0.5536, 0.0627], ["Se", 0.079, 0.2211, 0.9941], ["Se", 0.079, 0.2212, 0.1311], ["W", 0.5785, 0.8873, 0.0634], ["Se", 0.2464, 0.5555, 0.9943], ["Se", 0.2466, 0.5524, 0.1313], ["W", 0.5787, 0.3894, 0.0617], ["Se", 0.2424, 0.0538, 0.9953], ["Se", 0.2452, 0.0544, 0.131], ["W", 0.7459, 0.7218, 0.0631], ["Se", 0.4116, 0.388, 0.9933], ["Se", 0.413, 0.3877, 0.1314], ["W", 0.9119, 0.0541, 0.0628], ["Se", 0.5792, 0.7214, 0.9945], ["Se", 0.5784, 0.7206, 0.1317], ["W", 0.7475, 0.2219, 0.062], ["Se", 0.4113, 0.8845, 0.9953], ["Se", 0.4124, 0.8887, 0.1319], ["W", 0.9119, 0.5542, 0.063], ["Se", 0.5795, 0.2217, 0.9939], ["Se", 0.5812, 0.2234, 0.1286], ["W", 0.0771, 0.8868, 0.063], ["Se", 0.7467, 0.5562, 0.9939], ["Se", 0.7443, 0.5539, 0.1313], ["W", 0.0799, 0.3882, 0.0623], ["Se", 0.7447, 0.0534, 0.9944], ["Se", 0.7457, 0.0553, 0.1315], ["O", 0.358, 0.9817, 0.5738], ["O", 0.3017, 0.8271, 0.67], ["O", 0.9945, 0.9055, 0.6625], ["O", 0.6586, 0.4529, 0.3482], ["O", 0.2052, 0.298, 0.3752], ["O", 0.9411, 0.4793, 0.5182], ["O", 0.8942, 0.5478, 0.7447], ["Dy", 0.9717, 0.9202, 0.8391], ["Dy", 0.4933, 0.5629, 0.6935], ["O", 0.4072, 0.0309, 0.8928], ["Hf", 0.9037, 0.8736, 0.4979], ["O", 0.5182, 0.5667, 0.2864], ["O", 0.5237, 0.3284, 0.5409], ["O", 0.3294, 0.5787, 0.3713], ["Dy", 0.6183, 0.5448, 0.5734], ["O", 0.7487, 0.2066, 0.8345], ["Dy", 0.6248, 0.5368, 0.8257], ["Dy", 0.7116, 0.4178, 0.6824], ["O", 0.3582, 0.1484, 0.4607], ["O", 0.4546, 0.3311, 0.8466], ["O", 0.613, 0.0967, 0.4753], ["Dy", 0.7212, 0.3177, 0.52], ["O", 0.9474, 0.1465, 0.6499], ["O", 0.1947, 0.658, 0.2433], ["Dy", 0.6769, 0.9798, 0.533], ["O", 0.0319, 0.4582, 0.3403], ["O", 0.5103, 0.4112, 0.6482], ["O", 0.1826, 0.3404, 0.4944], ["O", 0.246, 0.2149, 0.5716], ["Dy", 0.3874, 0.9808, 0.4853], ["Dy", 0.4062, 0.1988, 0.6162], ["Dy", 0.8265, 0.1014, 0.7879], ["O", 0.6885, 0.0234, 0.7192], ["Dy", 0.7602, 0.1678, 0.6459], ["Dy", 0.6944, 0.5415, 0.2728], ["Dy", 0.828, 0.4128, 0.3646], ["O", 0.2288, 0.4427, 0.8573], ["O", 0.6729, 0.1955, 0.3687], ["O", 0.1137, 0.5972, 0.8211], ["Dy", 0.0784, 0.6772, 0.4772], ["O", 0.2225, 0.5495, 0.7258], ["Dy", 0.4794, 0.9957, 0.7147], ["Dy", 0.4538, 0.6882, 0.4484], ["O", 0.696, 0.7009, 0.6593], ["O", 0.8914, 0.0444, 0.8695], ["O", 0.7701, 0.4665, 0.5958], ["Dy", 0.1421, 0.8658, 0.6106], ["Hf", 0.3943, 0.8063, 0.6029], ["O", 0.7069, 0.3879, 0.4423], ["Hf", 0.1229, 0.041, 0.7219], ["O", 0.1818, 0.6797, 0.5717], ["O", 0.4634, 0.4036, 0.4263], ["Hf", 0.9698, 0.7815, 0.3433], ["O", 0.7968, 0.7473, 0.307], ["O", 0.8051, 0.1914, 0.5591], ["O", 0.7554, 0.9393, 0.4585], ["Dy", 0.0302, 0.0931, 0.3976], ["Hf", 0.2904, 0.6099, 0.7991], ["O", 0.8062, 0.7337, 0.8161], ["O", 0.4451, 0.5193, 0.5207], ["O", 0.1611, 0.8238, 0.3056], ["O", 0.7744, 0.3189, 0.2677], ["O", 0.9105, 0.8399, 0.415], ["O", 0.1781, 0.0785, 0.8077], ["Dy", 0.5087, 0.243, 0.3934], ["O", 0.224, 0.5924, 0.4679], ["Dy", 0.6188, 0.1027, 0.2894], ["O", 0.6491, 0.5297, 0.7405], ["Dy", 0.7143, 0.585, 0.4272], ["O", 0.9112, 0.6014, 0.2895], ["Dy", 0.1273, 0.4161, 0.4111], ["O", 0.2045, 0.2497, 0.7229], ["Dy", 0.0824, 0.3407, 0.6903], ["O", 0.4503, 0.0933, 0.7831], ["O", 0.0911, 0.4038, 0.6002], ["Hf", 0.3501, 0.3077, 0.4978], ["O", 0.4411, 0.0865, 0.2346], ["Dy", 0.5683, 0.219, 0.8512], ["O", 0.5916, 0.9447, 0.6197], ["O", 0.7388, 0.0115, 0.3294], ["Hf", 0.9813, 0.5114, 0.599], ["O", 0.7322, 0.4362, 0.8513], ["O", 0.2468, 0.8307, 0.4288], ["Hf", 0.4082, 0.45, 0.3537], ["Dy", 0.8136, 0.9245, 0.6555], ["O", 0.4056, 0.6407, 0.6227], ["Dy", 0.9906, 0.4807, 0.26], ["O", 0.5857, 0.1982, 0.6673], ["Hf", 0.7189, 0.062, 0.4071], ["O", 0.0437, 0.0686, 0.4842], ["O", 0.4301, 0.5448, 0.7856], ["O", 0.2663, 0.0463, 0.6743], ["O", 0.9737, 0.3001, 0.7671], ["Dy", 0.1236, 0.6825, 0.7249], ["Dy", 0.2823, 0.0659, 0.297], ["Dy", 0.8598, 0.7218, 0.7301], ["O", 0.9205, 0.9689, 0.7535], ["O", 0.8493, 0.9519, 0.5656], ["Dy", 0.3282, 0.8045, 0.3529], ["O", 0.918, 0.2077, 0.4123], ["O", 0.4562, 0.8169, 0.5215], ["O", 0.0787, 0.9879, 0.3329], ["O", 0.0901, 0.8464, 0.759], ["Dy", 0.2798, 0.3046, 0.8091], ["O", 0.4178, 0.0332, 0.3446], ["O", 0.398, 0.273, 0.3221], ["O", 0.4906, 0.8549, 0.2782], ["O", 0.9347, 0.629, 0.4028], ["Dy", 0.2606, 0.5269, 0.5475], ["Dy", 0.2696, 0.9317, 0.8213], ["Dy", 0.0357, 0.1874, 0.5566], ["O", 0.0411, 0.8233, 0.5277], ["O", 0.0108, 0.6671, 0.6499], ["O", 0.3512, 0.8057, 0.7822], ["Dy", 0.9018, 0.4291, 0.8123], ["O", 0.5798, 0.6475, 0.3929], ["O", 0.0962, 0.8494, 0.8845], ["O", 0.7465, 0.6763, 0.5082], ["Dy", 0.623, 0.7831, 0.3251], ["O", 0.5226, 0.8659, 0.3947], ["O", 0.8957, 0.3802, 0.6652], ["H", 0.1538, 0.7577, 0.2774], ["H", 0.2422, 0.7193, 0.2138], ["H", 0.4733, 0.1661, 0.2123], ["H", 0.4335, 0.8021, 0.2483], ["H", 0.1468, 0.4218, 0.8762], ["H", 0.0587, 0.7525, 0.8836], ["H", 0.3554, 0.0236, 0.9249], ["H", 0.8597, 0.0784, 0.8984]]}, "definitions": "The barrier for holes is the channel's valence edge less the insulator's, and that for electrons is the insulator's conduction edge less the channel's. By our own rule, the glass's valence edge passes over one filled level for every 20 anions, which in oxides usually puts it 0.2 to 0.7 eV under the highest, and with nitrogen can put it further. Its conduction edge passes over up to as many empty levels that are spread over fewer than ten atoms.", "notes_on_the_results": {"caveats": ["The barriers rest on the dipoles of the film's faces, which the potential and the assumed amount of hydrogen set, and the standard errors leave that out. The potential feels no long-range field, and nothing keeps a film unpolarised. So a stack's barriers are for the film's middle, between faces whose own can differ by up to 1 eV in the stacks that count. An insulator that is grown on a sheet may meet it quite differently, and its screening of the sheet's gap isn't included."]}, "run_times": ["r²SCAN and HSE06 on the channel in our DFT code, 2 runs (3 to 12 atoms): 24 to 45 s each on 16 vCPUs (AMD EPYC, Intel Xeon).", "melt, quench and vibrations of the glass with PET-MAD, 6 runs (104 atoms): 1,430 to 1,929 s each on 4 vCPUs (AMD EPYC).", "r²SCAN relaxation of the glass in our DFT code, 6 runs (104 atoms): 166 to 786 s each on 16 vCPUs (AMD EPYC, Intel Xeon).", "levels of the glass in our DFT code, once with HSE06 and twice with dielectric-dependent PBE0, 6 runs (104 atoms): 301 to 602 s each on 16 vCPUs (AMD EPYC, Intel Xeon).", "melt and quench of the film with PET-MAD, 16 runs (129 atoms): 1,291 to 2,322 s each on 4 vCPUs (AMD EPYC, Intel Xeon).", "relaxation of the sheet on the film with PET-MAD and D3, 16 runs (165 atoms): 507 to 794 s each on 4 vCPUs (AMD EPYC).", "r²SCAN+rVV10 relaxation of the stack in our DFT code, 16 runs (165 atoms): 110 to 261 s each on 16 vCPUs (AMD EPYC, Intel Xeon)."]}